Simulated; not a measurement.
{"formula": "CaPtPb", "space_group": "Pnma", "property": "band gap", "method": {"name": "HSE06, without phonons or spin–orbit coupling", "program": "dft", "known_error": "In our tests HSE06 closed several narrow gaps, of up to 0.3 eV, and an optical one of 0.75 eV. A zero can also be false where the real crystal has a lower symmetry."}, "structure": {"cell": {"a": 7.313, "b": 4.697, "c": 8.241}, "sites": [["Ca", "4c", 0.0186, 0.25, 0.1909], ["Pt", "4c", 0.2772, 0.25, 0.8986], ["Pb", "4c", 0.1718, 0.25, 0.5761]], "relaxed_in": "r²SCAN", "starting_structure": "a calculated one from the Materials Project"}, "values": {"band_gap_eV": 0.0, "band_gap_with_spin_orbit_eV": null}, "ground_state": {"method": "r²SCAN", "program": "dft", "energy_above_hull_meV_per_atom": 0, "band_gap_eV": 0.0, "band_gap_with_spin_orbit_eV": 0.0, "magnetic_order": "none"}, "notes_on_the_results": {"notes": ["HSE06 with spin–orbit coupling wasn't run, since so plain a metal would have no gap with it either."]}, "run_times": {"this_property": ["HSE06 single point with band energies (12 atoms, 54 k-points, bands at 7 k-points): 2.6 min on 16 vCPUs (AMD EPYC)."]}}